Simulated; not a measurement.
{"formula": "NbRhGe", "space_group": "F-43m", "property": "point defect", "of": {"defect": "In on Ge's site"}, "method": {"name": "r²SCAN supercell at one k-point, searched from several starting structures in PBEsol, corrected for its size, and set against HSE06's band edges", "program": "VASP 6.6.1, with our DFT code for the band edges and the permittivity, and pydefect 0.10.1 for the correction", "known_error": "Twenty-four acceptors' levels were 0.26 eV from measured ones on average, and mostly too deep; formation energies were 0.5 eV off for Schottky and Frenkel pairs, nearly all in halides, and a like calculation of neutral oxygen vacancies was 0.8 eV off."}, "notes": ["Charges from +1 to −1 were calculated, in a supercell of 48 atoms whose images lie 10.3 Å apart. There, at one mean-value k-point, away from Γ, VASP relaxed eight defect structures with PBEsol, and then, with r²SCAN, the best at each charge that the defect held. A relaxation stops, often at its first step in the second functional, once it is predicted to gain under 4 meV more in the first or 8 meV in the second, and that gain is counted. One that runs out of steps may have up to 50 meV left. The size correction (after Kumagai and Oba) uses a static permittivity of 29.", "This method can miss carriers that trap themselves on low-spin Co in its oxides, so it may miss one on Rh here, and a shallow level may in truth be deep.", "Only the nearest neighbours are listed, so longer bonds may be left out.", "The remaining notes are on the crystal's structure and ground state.", "In an intermetallic compound, boride, carbide or silicide of a transition metal, the gap in r²SCAN can be too wide as well as too narrow."], "caution": "The crystal's structure or ground state is in some doubt; see the notes after the results.", "structure": {"cell": {"a": 5.94}, "sites": [["Nb", "4a", 0, 0, 0], ["Rh", "4c", 0.25, 0.25, 0.25], ["Ge", "4b", 0.5, 0.5, 0.5]], "relaxed_in": "r²SCAN", "starting_structure": "a guess, made by putting other elements into a known structure and scaling its cell"}, "values": {"host_band_gap_eV": 1.34, "stable_charges": [0, -1], "transition_levels": [{"charges": "0/-1", "above_valence_band_eV": 0.01, "below_conduction_band_eV": 1.34, "kind": "shallow acceptor"}], "formation_energy_with_fermi_level_at_valence_band_top_eV": {"0": 1.54, "-1": 1.55}, "formation_energy_with_fermi_level_in_mid_gap_eV": 0.88, "growth_for_these_energies": {"favours_the_defect": "most", "chemical_potentials_from_elements_at_0_K_eV": {"In": -0.37, "Ge": -0.98}, "in_equilibrium_with": ["solid Nb₅Ge₃ from Alexandria", "solid NbRh₄In₃ from Alexandria", "solid Rh₂NbIn from OQMD"]}}, "ground_state": {"method": "r²SCAN", "program": "our DFT code", "energy_above_hull_meV_per_atom": 7, "magnetic_order": "none"}, "notes_on_the_results": {"notes": ["Aligned by the mean electrostatic potential, HSE06's valence-band top lies 0.30 eV below r²SCAN's, and its conduction-band bottom 0.17 eV above r²SCAN's, whose gap is 0.87 eV with the supercell's settings. Unless it is said below, a deep level stays put while those edges move, so its depth changes by that edge's shift.", "The level (0/−1) is shallow: no deeper state of its hole was found by a search that began in PBEsol, and a hydrogen-like model with a calculated band mass of 0.44 free-electron masses binds it by under 0.01 eV.", "At a charge of −1, it has 4 Rh at 2.66 Å and 6 Nb at 2.99 Å, where Ge had 4 Rh at 2.57 Å and 6 Nb at 2.97 Å.", "The remaining notes are on the crystal's structure and ground state.", "The crystal lies 7 meV per atom above another structure of this formula, one from the Materials Project in space group Pnma."]}, "run_times": {"this_property": ["Our DFT code, r²SCAN single point (3 atoms, 6×6×6 k-mesh): 5 s on 4 vCPUs (Intel Xeon).", "Our DFT code, HSE06 single point with band energies (3 atoms, 7×7×7 k-mesh, bands at 3 k-points): 23 s on 16 vCPUs (Intel Xeon).", "Our DFT code, r²SCAN single point with band energies (3 atoms, 7×7×7 k-mesh, bands at 4 k-points): 6 s on 4 vCPUs (Intel Xeon).", "Our DFT code, r²SCAN DFPT Γ-point phonons, permittivity and Born charges with their ground state (3 atoms, 432 k-points, 1,024-point k-mesh for the density and further k-points of its own for the field's response): 32 s on 4 vCPUs (Intel Xeon).", "pydefect, finite-size charge corrections, 7 runs: 2 to 3 s each on 4 vCPUs (AMD EPYC), summing to 16 s.", "Its runs, timed or not, include those on the perfect crystal, and any on an element, but not those behind its hull of competing phases."]}}